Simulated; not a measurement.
{"material": "amorphous Nb₀.₇Si₀.₃O₂.₃₅ on InAlAs₂", "family": "amorphous insulators on silicon, germanium and other cubic channels", "design": {"channel": "InAlAs2", "host": "Nb", "guest": "Si", "share": 0.3, "nitrogen": 0}, "what": "one cell of amorphous Nb₀.₇Si₀.₃O₂.₃₅", "formula": "Nb22O73Si9", "method": "Quenched from the melt with the learned potential PET-MAD, which also gave the vibrations, and relaxed with its cell in r²SCAN (our DFT code). The gap with vibrations is from one snapshot, so its difference from the gap at rest is noisy. A gap is at Γ. It passes over one filled level for every 20 anions, and up to as many empty ones that are spread over fewer than ten atoms. Our DFT code is version 0.2.0, and VASP is version 6.6.1, in our patched build r10. PET-MAD gives forces in two ways, as the gradient of its energy and by a quicker direct prediction, which needn't agree with it. This cell was quenched with the gradient, and the glasses in the method's own check against measurements with the direct forces. The optical permittivity is from r²SCAN in VASP.", "check_against_measurements": {"summary": "This method failed its check, against internal photoemission from one group on 12 channels and photoemission from seven groups on silicon. Between channels, a change in the insulator's conduction edge over the channel's valence edge was 0.68 eV off (root mean square), where 0.5 was allowed and predicting no change gives 0.70. A change of insulator was 0.69 eV off for electrons, against 0.64, and 0.87 for holes, against 0.92. Without silica, both were about twice as far off as predicting no change. Against internal photoemission, the conduction edges of insulators other than silica lay 0.5 eV too low on silicon, on average, and 0.5 eV too high on germanium. Barriers for holes were 0.7 eV too high on average, and Al₂O₃'s and HfO₂'s on silicon 0.9 to 2.3 eV too high. Nine of the alloy channels weren't compared, SiGe among them. The channel's gap, which the barrier for electrons subtracts, is unchecked, as are the density, the permittivity and the bonds.", "properties": {}}, "caveats": ["By our own rule, a cell is partly crystallised if its cations' strongest Bragg peak is over half a perfect crystal's. Glassy ones have 0.15 to 0.4 of it, and some lie between.", "The hybrid's gaps of these glasses can miss those of real films by about 2 eV either way. Silica's is 9.9 eV against a measured 8.9 (Afanas'ev and Stesmans, 2000)."], "quench_ps": 14.1, "partly_crystallised": false, "density_g_cm3": 3.196, "optical_permittivity_zz": 3.363, "gap_ev": {"r2scan": 3.459, "hse06": 4.49, "dielectric_dependent_pbe0": 5.684, "dielectric_dependent_pbe0_with_vibrations": 5.415}, "cations": {"Nb": {"anions_around": 4.909, "median_bond_angstrom": 1.918}, "Si": {"anions_around": 4.0, "median_bond_angstrom": 1.616}}, "largest_force_left_ev_angstrom": 0.051, "structure_from_learned_potential": {"lattice_angstrom": [[12.188, 0.0, 0.0], [0.0, 12.188, 0.0], [0.0, 0.0, 12.188]], "sites_fractional": [["O", 0.6818, 0.5234, 0.9535], ["Nb", 0.6392, 0.1877, 0.4122], ["Nb", 0.6083, 0.6538, 0.5943], ["O", 0.0689, 0.8957, 0.6537], ["Nb", 0.8323, 0.7558, 0.204], ["O", 0.1753, 0.1941, 0.202], ["O", 0.7639, 0.8524, 0.4794], ["Nb", 0.6858, 0.3732, 0.9902], ["O", 0.4807, 0.6309, 0.644], ["O", 0.3632, 0.4283, 0.2264], ["Nb", 0.0629, 0.4201, 0.9603], ["O", 0.7579, 0.9278, 0.891], ["O", 0.1997, 0.3595, 0.3443], ["O", 0.306, 0.3831, 0.6424], ["O", 0.5985, 0.9424, 0.3725], ["Nb", 0.263, 0.3599, 0.4868], ["O", 0.6546, 0.5361, 0.4996], ["O", 0.0485, 0.704, 0.7482], ["Nb", 0.0073, 0.6291, 0.4042], ["O", 0.2135, 0.7712, 0.1321], ["O", 0.98, 0.5195, 0.2845], ["Nb", 0.4514, 0.9804, 0.3193], ["O", 0.0683, 0.7252, 0.9587], ["O", 0.1146, 0.36, 0.5497], ["O", 0.9394, 0.4564, 0.0585], ["O", 0.633, 0.3403, 0.4163], ["O", 0.3018, 0.2126, 0.4823], ["O", 0.0488, 0.7115, 0.5336], ["O", 0.1751, 0.8929, 0.3195], ["O", 0.4623, 0.1667, 0.6448], ["Si", 0.0138, 0.7744, 0.6427], ["Si", 0.0001, 0.665, 0.8639], ["Si", 0.5441, 0.0229, 0.0506], ["O", 0.5172, 0.1442, 0.3452], ["O", 0.93, 0.3098, 0.2291], ["O", 0.9458, 0.51, 0.5026], ["O", 0.7097, 0.5862, 0.7142], ["Si", 0.6577, 0.8288, 0.4014], ["O", 0.7971, 0.9851, 0.6441], ["Nb", 0.631, 0.8946, 0.8356], ["O", 0.4642, 0.1151, 0.0016], ["O", 0.3155, 0.059, 0.2895], ["O", 0.1425, 0.6617, 0.3425], ["O", 0.7671, 0.1729, 0.7319], ["O", 0.5454, 0.3106, 0.9906], ["Si", 0.646, 0.4718, 0.3838], ["Nb", 0.2424, 0.3315, 0.1877], ["O", 0.6724, 0.8065, 0.6754], ["O", 0.9071, 0.7233, 0.3484], ["Nb", 0.3562, 0.101, 0.58], ["Nb", 0.2521, 0.7576, 0.2734], ["O", 0.7577, 0.4792, 0.3128], ["Si", 0.4298, 0.2407, 0.9868], ["O", 0.01, 0.2932, 0.9033], ["O", 0.6212, 0.7364, 0.8747], ["Nb", 0.9131, 0.1804, 0.2991], ["O", 0.2451, 0.0579, 0.6903], ["O", 0.7613, 0.1475, 0.3295], ["Si", 0.4054, 0.5149, 0.3169], ["O", 0.82, 0.6198, 0.1449], ["O", 0.5381, 0.9281, 0.9537], ["O", 0.8846, 0.0878, 0.164], ["O", 0.0075, 0.1148, 0.7633], ["O", 0.9154, 0.2587, 0.4467], ["Si", 0.7789, 0.859, 0.61], ["Nb", 0.7253, 0.6318, 0.8539], ["O", 0.9209, 0.327, 0.6866], ["O", 0.579, 0.7485, 0.4715], ["Nb", 0.1676, 0.0386, 0.255], ["O", 0.7034, 0.769, 0.2921], ["O", 0.3847, 0.8465, 0.3063], ["Nb", 0.8914, 0.215, 0.8178], ["Nb", 0.9646, 0.3641, 0.5476], ["O", 0.6719, 0.0626, 0.0562], ["Nb", 0.1154, 0.0037, 0.7553], ["Nb", 0.8234, 0.0143, 0.0466], ["Nb", 0.8702, 0.4639, 0.1973], ["O", 0.5394, 0.5138, 0.3173], ["O", 0.1457, 0.9824, 0.1159], ["O", 0.9561, 0.9343, 0.9981], ["O", 0.6085, 0.0166, 0.7374], ["Nb", 0.329, 0.3932, 0.7975], ["O", 0.4086, 0.9962, 0.4841], ["O", 0.5022, 0.9846, 0.169], ["Si", 0.7039, 0.0782, 0.6671], ["O", 0.0112, 0.5339, 0.868], ["O", 0.4293, 0.4871, 0.8279], ["O", 0.3446, 0.2753, 0.0803], ["O", 0.7846, 0.3207, 0.8912], ["Nb", 0.0729, 0.8535, 0.0504], ["O", 0.6608, 0.1245, 0.5505], ["O", 0.986, 0.7997, 0.1624], ["O", 0.7417, 0.3677, 0.1258], ["O", 0.3543, 0.6342, 0.2912], ["O", 0.8612, 0.1211, 0.933], ["O", 0.7861, 0.8703, 0.1115], ["O", 0.8675, 0.6884, 0.8759], ["O", 0.3656, 0.4671, 0.438], ["O", 0.8824, 0.7872, 0.6468], ["O", 0.3747, 0.2597, 0.8674], ["O", 0.1413, 0.9379, 0.882], ["O", 0.2005, 0.4276, 0.88], ["O", 0.1479, 0.4075, 0.0965], ["O", 0.0342, 0.0899, 0.3324]]}, "structure_after_r2scan": {"lattice_angstrom": [[12.142, -0.135, 0.139], [-0.135, 12.355, 0.054], [0.139, 0.054, 12.002]], "sites_fractional": [["O", 0.6771, 0.5184, 0.9568], ["Nb", 0.6341, 0.1985, 0.4149], ["Nb", 0.5986, 0.6539, 0.595], ["O", 0.0635, 0.9011, 0.652], ["Nb", 0.8326, 0.7489, 0.203], ["O", 0.1744, 0.1893, 0.2046], ["O", 0.7565, 0.8458, 0.4721], ["Nb", 0.6887, 0.3699, 0.9898], ["O", 0.4711, 0.6275, 0.6497], ["O", 0.3618, 0.433, 0.2162], ["Nb", 0.0728, 0.4205, 0.9568], ["O", 0.757, 0.931, 0.8913], ["O", 0.2049, 0.3528, 0.3456], ["O", 0.3251, 0.3864, 0.6405], ["O", 0.5952, 0.9316, 0.3595], ["Nb", 0.2713, 0.3667, 0.4879], ["O", 0.6442, 0.5412, 0.4955], ["O", 0.0434, 0.7089, 0.7436], ["Nb", 0.0058, 0.6287, 0.4053], ["O", 0.2151, 0.7799, 0.1257], ["O", 0.9801, 0.515, 0.2878], ["Nb", 0.4469, 0.9794, 0.3271], ["O", 0.0632, 0.7304, 0.9578], ["O", 0.125, 0.3747, 0.5555], ["O", 0.9466, 0.4569, 0.0562], ["O", 0.6139, 0.3478, 0.415], ["O", 0.3146, 0.2218, 0.4854], ["O", 0.0468, 0.72, 0.5277], ["O", 0.167, 0.8871, 0.3172], ["O", 0.4632, 0.1714, 0.6544], ["Si", 0.0088, 0.7803, 0.6389], ["Si", 0.0014, 0.6641, 0.8632], ["Si", 0.5381, 0.0183, 0.051], ["O", 0.5211, 0.1408, 0.3433], ["O", 0.9351, 0.3088, 0.226], ["O", 0.9471, 0.5129, 0.5097], ["O", 0.7016, 0.589, 0.7132], ["Si", 0.65, 0.8202, 0.3951], ["O", 0.7925, 0.9847, 0.6295], ["Nb", 0.6305, 0.8923, 0.8375], ["O", 0.4656, 0.1089, 0.9927], ["O", 0.3067, 0.0554, 0.3088], ["O", 0.1423, 0.6579, 0.3378], ["O", 0.7754, 0.1629, 0.7347], ["O", 0.5507, 0.3012, 0.9924], ["Si", 0.6385, 0.4764, 0.3792], ["Nb", 0.2443, 0.3256, 0.1877], ["O", 0.6662, 0.8068, 0.6745], ["O", 0.9031, 0.7166, 0.3486], ["Nb", 0.3602, 0.1082, 0.5825], ["Nb", 0.2497, 0.7587, 0.2683], ["O", 0.7554, 0.477, 0.312], ["Si", 0.4333, 0.2334, 0.9859], ["O", 0.0158, 0.296, 0.9001], ["O", 0.6253, 0.736, 0.881], ["Nb", 0.9169, 0.1834, 0.3018], ["O", 0.2435, 0.0608, 0.6889], ["O", 0.7621, 0.1667, 0.3363], ["Si", 0.4044, 0.5223, 0.3032], ["O", 0.8251, 0.6152, 0.1407], ["O", 0.5345, 0.9217, 0.9573], ["O", 0.8794, 0.0845, 0.1734], ["O", 0.0094, 0.1129, 0.7685], ["O", 0.9297, 0.2637, 0.4486], ["Si", 0.7729, 0.8584, 0.6034], ["Nb", 0.721, 0.6281, 0.8557], ["O", 0.9254, 0.3258, 0.6883], ["O", 0.5655, 0.7481, 0.4726], ["Nb", 0.1627, 0.0351, 0.2615], ["O", 0.6981, 0.754, 0.2899], ["O", 0.3761, 0.8472, 0.3202], ["Nb", 0.8944, 0.2136, 0.8226], ["Nb", 0.9731, 0.3686, 0.5501], ["O", 0.6671, 0.0539, 0.0643], ["Nb", 0.1138, 0.0039, 0.756], ["Nb", 0.8205, 0.0115, 0.0544], ["Nb", 0.8731, 0.4627, 0.1958], ["O", 0.5392, 0.5214, 0.305], ["O", 0.1457, 0.9844, 0.1172], ["O", 0.9544, 0.9395, 0.0004], ["O", 0.6085, 0.0137, 0.738], ["Nb", 0.3444, 0.3927, 0.7977], ["O", 0.4199, 0.0013, 0.494], ["O", 0.4833, 0.986, 0.1695], ["Si", 0.7049, 0.0768, 0.6653], ["O", 0.0265, 0.537, 0.8664], ["O", 0.4518, 0.4776, 0.8325], ["O", 0.3507, 0.2652, 0.0852], ["O", 0.7885, 0.3234, 0.8863], ["Nb", 0.0738, 0.8601, 0.0458], ["O", 0.6601, 0.1342, 0.5535], ["O", 0.9842, 0.8017, 0.1607], ["O", 0.7465, 0.3646, 0.1256], ["O", 0.3549, 0.639, 0.2731], ["O", 0.8591, 0.1268, 0.944], ["O", 0.7855, 0.867, 0.116], ["O", 0.867, 0.6758, 0.8759], ["O", 0.363, 0.4805, 0.4295], ["O", 0.8767, 0.7905, 0.6416], ["O", 0.3769, 0.2579, 0.8676], ["O", 0.1414, 0.9357, 0.8834], ["O", 0.2131, 0.4305, 0.8765], ["O", 0.1511, 0.3992, 0.095], ["O", 0.0304, 0.0867, 0.34]]}, "run_times": ["r²SCAN and HSE06 on the channel's crystal in our DFT code (8 atoms): 322 s on 16 vCPUs (Intel Xeon).", "melt and quench of the insulator on the channel with PET-MAD, 10 runs (244 atoms): 637 to 1,493 s each on 16 vCPUs (AMD EPYC, Intel Xeon).", "r²SCAN relaxation of the stack in our DFT code, 10 runs (244 atoms): 249 to 1,093 s each on 16 vCPUs (AMD EPYC, Intel Xeon).", "melt, quench and vibrations of the glass with PET-MAD, on its energy's gradient, 6 runs (104 atoms): 2,928 to 3,468 s each on 4 vCPUs (AMD EPYC, Intel Xeon).", "r²SCAN relaxation of the glass in our DFT code, 6 runs (104 atoms): 152 to 930 s each on 16 vCPUs (AMD EPYC, Intel Xeon).", "levels of the glass in our DFT code, once with HSE06 and twice with dielectric-dependent PBE0, 6 runs (104 atoms): 268 to 694 s each on 16 vCPUs (AMD EPYC, Intel Xeon)."]}